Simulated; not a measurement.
{"formula": "La2Mg4RuAg", "space_group": "Amm2", "property": "plasma frequency and Fermi velocity", "method": {"name": "r²SCAN", "program": "The DFT code and BoltzTraP2 26.3.1", "known_error": "In our tests on 28 metals, its plasma frequencies missed the measured ones by 13% in the median and were mostly too high, most of all in the magnets Fe and FeSn, at 1.7 and 2.6 times the measured."}, "notes": ["BoltzTraP2 interpolated the bands from 1260 irreducible k-points. The sums over the Fermi surface are at 300 K, without spin–orbit coupling. The plasma frequency is Drude's, unscreened. All electrons are taken to have one mean free path λ, which isn't calculated. Correlations that make electrons heavier are left out."], "values": {"plasma_frequency_eV": 3.06, "rms_fermi_velocity_1e5_m_per_s": 3.46, "resistivity_times_mean_free_path_1e-16_ohm_m2": 20.0, "lowest_plasma_frequency_eV": 2.2, "highest_plasma_frequency_eV": 3.82, "resistivity_times_mean_free_path_along_best_axis_1e-16_ohm_m2": 13.3, "resistivity_times_mean_free_path_along_worst_axis_1e-16_ohm_m2": 31.3}, "structure": {"cell": {"a": 8.094, "b": 4.603, "c": 10.481}, "sites": [["La", "2a", 0, 0, 0], ["La", "2b", 0.5, 0, 0.1015], ["Mg", "4c", 0.1895, 0, 0.6965], ["Mg", "4c", 0.2926, 0, 0.3832], ["Ru", "2a", 0, 0, 0.2259], ["Ag", "2b", 0.5, 0, 0.8148]], "relaxed_in": "r²SCAN", "starting_structure": "a calculated one from the Open Quantum Materials Database"}, "ground_state": {"method": "r²SCAN", "program": "dft", "energy_above_hull_meV_per_atom": 9, "magnetic_order": "none"}, "notes_on_the_results": {"notes": ["The plasma frequency is 3.82 eV along b, 2.95 along a and 2.20 along c, with a root mean square of 3.06. On their own k-mesh, these sums have 0.73 states per eV and atom at the Fermi level.", "The resistivity times λ is 13.3 × 10⁻¹⁶ Ω m² along b, 23.4 along a and 31.3 along c, with a harmonic mean of 20.0."]}, "run_times": {"this_property": ["r²SCAN single point with band energies (8 atoms, 240 k-points, bands at 75 k-points): 37 s on 4 vCPUs (AMD EPYC).", "r²SCAN single point with band energies, 6 runs (8 atoms, 240 k-points): from 16 s (bands at 460 k-points) to 53 s (bands at 1,260 k-points) on 16 vCPUs (AMD EPYC), summing to 2.7 min.", "BoltzTraP2, band interpolation and Boltzmann transport, 4 runs (8 atoms, 5 bands): from 2 s (75 irreducible k-points) to 16 s (1,260 irreducible k-points) on 4 vCPUs (Intel Xeon), summing to 23 s.", "Together these used 47 vCPU-minutes."]}}